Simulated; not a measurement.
{"property": "core-level binding energies and their shifts (XPS)", "surface": "Mo(110), with half a layer of O in threefold hollows (2×1)", "species": "Hf(OtBu)4 (tetrakis(tert-butoxo)hafnium), after a reaction on the surface. It is split into C12H27HfO3 (bonded to the surface's O) and C4H9O (bonded to the surface's Mo). Within the adsorbate 1 Hf–O bond opened.", "structure_from": "r²SCAN+rVV10 in our DFT code relaxed it, after a search with a learned potential. That search was for the whole adsorbate and met this product on the way, so other products may lie lower, and the barrier to it wasn't calculated. In that functional it lies at -2.56 eV from the clean slab and the free adsorbate.", "series": ["Core levels of the products of the adsorption of compounds of Hf on Mo(110), with half a layer of O in threefold hollows (2×1), changing the ligands", "Core levels of the products of the adsorption of Hf(OtBu)4 on metals with adsorbed O, changing the metal, with its usual cover of O", "Core levels of the products of the adsorption of Hf(OtBu)4 on the metals, nitrides and oxides that meet in selective deposition, changing the surface"], "slab": "The slab was cut from the bulk crystal, with 4 atomic layers. The lowest 2 are held at the bulk's places. Its pattern was then repeated in a wider cell. Here its cell has 104 Mo, 17 O, Hf, 16 C and 36 H in all, on 1.82 nm², which makes 0.55 of the added species per nm². The pattern of O is borrowed from W(110).", "definition": "A binding energy is the energy that takes one electron out of that atom's core shell, with the other electrons relaxed and the nuclei held, as in the main line of an X-ray photoelectron spectrum (XPS). It counts from the Fermi level. For a shift from a gas, the clean face's work function is added. A shift is this line less the other, so that a positive one is a higher binding energy. Its initial-state part is the change in the depth of the shell's Kohn–Sham level without a hole, and its final-state part is the rest, which is negative where the hole is better screened. Satellites, multiplets and vibrations are left out.", "method": "Plane-wave PAW DFT in VASP 6.6.1, in r²SCAN, RPBE and PBEsol, all on that one structure, with a cutoff of 450 eV, real-space projectors, Gaussian smearing of 0.15 eV, a shifted 3×3 mesh, and the Coulomb kernel cut off across the vacuum. The PAW files are Mo_sv, O, Hf_sv_GW, C and H. Each energy is the difference of two self-consistent total energies, with and without the hole (ΔSCF). The hole is spherical and has no spin, and the rest of the core is frozen. The runs have no spin. The electron goes to the Fermi level. Our own classical correction, for a charge and its mirror image with the calculated dipole, takes out the repulsion of the hole's periodic images. Charges are Bader's, from critic2, and count the hole's own. They're only a rough guide to a shift, since a hole makes its atom's basin swell, and the border between two atoms of one element moves easily. So a species' gain of Bader electrons overstates what the hole draws from the slab, most of all where its atom is bonded to the surface. A bond here is a distance within about 0.4 Å of the sum of two covalent radii.", "scale": "The calculation gives only differences, so each functional is made to match one measured line of each element, which no shift depends on: Hf 4f7/2 at 14.2 eV from the Fermi level in hafnium (as given by the X-Ray Data Booklet); O 1s at 539.9 eV in H2O gas (as given by Ozaki et al., 2016); C 1s at 290.84 eV in CH4 gas (as given by Wang and Chong, 2025); Mo 3d5/2 at 227.9 eV from the Fermi level in molybdenum (as given by the X-Ray Data Booklet).", "known_errors": "Our lab check was on faces of metals, clean and with atoms or small molecules. r²SCAN missed 19 measured shifts of the substrate's own top atoms by 0.07 eV on average, or 20% of their mean size (RPBE by 0.06 eV and PBEsol by 0.06 eV), and by 0.1 at most, and had the right sign in 15 of the 15 of 0.2 eV or more. It missed 34 binding energies by 0.20 eV on average, or 0.05% (RPBE by 0.26 eV and PBEsol by 0.27 eV), and by 0.7 at most. In a change of those from one species or surface to another it missed by 0.29 eV, or 23% of the changes' mean size. That met our own marks. It had no case like this one, with such a species on this sort of substrate, so these values' errors may be larger. A transition metal's own line in a compound is less sure: r²SCAN missed 6 measured shifts of Ti, Cr, Fe and Co between gases by 0.45 eV on average, or 18% (HSE06 by 0.30 eV). The scale of Hf is set in a metallic crystal, and carries over to other materials less well. On such scales r²SCAN's binding energies of gases were off from measurements by -0.1 to +0.1 eV for Sn, -1.2 to -0.3 eV for Ti, -1.1 to -0.3 eV for Cr, +0.3 to +0.4 eV for Fe and +0.2 to +0.9 eV for Co (at most 0.3%), and no other element was tested. A distance between such a line and another element's has that error too, and shifts between like compounds should be surer. On the molecules by which we chose the PAW files, r²SCAN's shifts differed on average from those of all-electron PySCF, whose whole core relaxes, by 0.04 eV for Hf (2%; 3 molecules; 0.25 eV in the final-state part alone), 0.03 eV for O (2%; 8 molecules; 0.05 eV in the final-state part alone), 0.05 eV for C (1%; 10 molecules; 0.03 eV in the final-state part alone) and 0.17 eV for Mo (3%; 4 molecules; 0.04 eV in the final-state part alone). In tests on Al, Cu or Ru, a line moved by 0.02 eV on average and 0.07 at most with the holes twice as far apart, at the same coverage (6 holes, in PBEsol); by 0.01 eV on average and 0.02 at most with a finer k-mesh (6 holes, in PBEsol); by 0.04 eV on average and 0.14 at most with a cutoff of 600 eV and exact projectors (6 holes, in r²SCAN). At the top of a tall species the holes' distance moved one by 0.11 eV. No thicker slab of a metal was tested. No shift of a surface species from a free molecule was checked against measurements, and such a one also has the error of the face's vacuum level. The lines are for this coverage, and include the field of the species in the other cells. In three PBEsol tests outside metals, a quarter of the coverage moved a line by 0.14 to 0.37 eV, or 14 to 27% of the species' change to the vacuum level. A line also depends on its structure: bonds 0.02 Å shorter moved one molecule's Hf 4f by 0.22 eV.", "substrate": {"about": "Its own lines are of a hole in a supercell of 64 atoms of the bulk crystal, at the slab's calculated lattice. The scales' crystals have lattices of their own, so even a pure metal's line can differ a little from the one that sets its scale.", "binding_energy_eV": {"Mo 3d5/2": {"r²SCAN": 227.9, "RPBE": 227.9, "PBEsol": 227.9}}, "clean_face's_work_function_eV": {"r²SCAN": 5.09, "RPBE": 4.9, "PBEsol": 5.16}, "work_function_with_the_species_in_r²SCAN_eV": 4.23}, "lines": [{"line": "Hf 4f7/2", "atom": "Hf1", "which_is": "Hf in C12H27HfO3, bonded to 3 O, and to 2 O of the surface", "atoms_like_it_with_itself": 1, "bond_lengths_ang": {"O": [1.91, 1.93, 1.95], "surface O": [2.19, 2.35]}, "height_over_the_clean_face's_outermost_heavy_atom_ang": 1.9, "binding_energy_eV": {"r²SCAN": 15.95, "RPBE": 15.78, "PBEsol": 15.62}, "shifts": [{"from": "free Hf(OtBu)4's Hf bonded to 4 O", "eV": {"r²SCAN": -0.03, "RPBE": -0.1, "PBEsol": 0.0}, "initial-state_part_in_r²SCAN_eV": 1.77, "final-state_part_in_r²SCAN_eV": -1.8}], "in_r²SCAN": {"bader_charge_without_and_with_the_hole_e": [2.55, 2.59], "species'_gain_of_bader_electrons_with_the_hole": 0.62, "correction_for_the_hole's_images_already_included_eV": -0.03}}, {"line": "O 1s", "atom": "O2", "which_is": "O in C4H9O, bonded to C, and to 2 Mo of the surface", "atoms_like_it_with_itself": 1, "bond_lengths_ang": {"C": [1.48], "surface Mo": [2.09, 2.13]}, "height_over_the_clean_face's_outermost_heavy_atom_ang": 0.7, "binding_energy_eV": {"r²SCAN": 530.76, "RPBE": 530.8, "PBEsol": 530.99}, "shifts": [{"from": "free Hf(OtBu)4's O bonded to C and Hf", "eV": {"r²SCAN": -0.37, "RPBE": -0.37, "PBEsol": -0.2}, "initial-state_part_in_r²SCAN_eV": 2.27, "final-state_part_in_r²SCAN_eV": -2.64}], "in_r²SCAN": {"bader_charge_without_and_with_the_hole_e": [-1.12, -0.73], "species'_gain_of_bader_electrons_with_the_hole": 0.51, "correction_for_the_hole's_images_already_included_eV": -0.01}}, {"line": "C 1s", "atom": "C3", "which_is": "C in C4H9O, bonded to O and 3 C", "atoms_like_it_with_itself": 1, "bond_lengths_ang": {"O": [1.48], "C": [1.51, 1.52, 1.52]}, "height_over_the_clean_face's_outermost_heavy_atom_ang": 2.0, "binding_energy_eV": {"r²SCAN": 286.03, "RPBE": 286.02, "PBEsol": 286.09}, "shifts": [{"from": "free Hf(OtBu)4's C bonded to O and 3 C", "eV": {"r²SCAN": -0.63, "RPBE": -0.73, "PBEsol": -0.61}, "initial-state_part_in_r²SCAN_eV": 1.27, "final-state_part_in_r²SCAN_eV": -1.9}], "in_r²SCAN": {"bader_charge_without_and_with_the_hole_e": [0.49, -0.59], "species'_gain_of_bader_electrons_with_the_hole": 0.44, "correction_for_the_hole's_images_already_included_eV": -0.03}}, {"line": "O 1s", "atom": "O4", "which_is": "O in C12H27HfO3, bonded to C and Hf", "atoms_like_it_with_itself": 3, "bond_lengths_ang": {"C": [1.42], "Hf": [1.91]}, "height_over_the_clean_face's_outermost_heavy_atom_ang": 3.0, "binding_energy_eV": {"r²SCAN": 530.85, "RPBE": 530.85, "PBEsol": 530.96}, "shifts": [{"from": "free Hf(OtBu)4's O bonded to C and Hf", "eV": {"r²SCAN": -0.28, "RPBE": -0.33, "PBEsol": -0.23}, "initial-state_part_in_r²SCAN_eV": 1.13, "final-state_part_in_r²SCAN_eV": -1.41}], "in_r²SCAN": {"bader_charge_without_and_with_the_hole_e": [-1.21, -0.71], "species'_gain_of_bader_electrons_with_the_hole": 0.37, "range_of_the_like_atoms'_initial-state_shifts_from_this_one_eV": [-0.15, 0.04], "correction_for_the_hole's_images_already_included_eV": -0.09}}, {"line": "C 1s", "atom": "C5", "which_is": "C in C4H9O, bonded to 3 H and C", "atoms_like_it_with_itself": 3, "bond_lengths_ang": {"H": [1.09, 1.09, 1.09], "C": [1.51]}, "height_over_the_clean_face's_outermost_heavy_atom_ang": 2.8, "binding_energy_eV": {"r²SCAN": 284.27, "RPBE": 284.34, "PBEsol": 284.25}, "shifts": [{"from": "free Hf(OtBu)4's C bonded to 3 H and C", "eV": {"r²SCAN": -0.66, "RPBE": -0.75, "PBEsol": -0.65}, "initial-state_part_in_r²SCAN_eV": 1.01, "final-state_part_in_r²SCAN_eV": -1.67}], "in_r²SCAN": {"bader_charge_without_and_with_the_hole_e": [-0.03, -1.16], "species'_gain_of_bader_electrons_with_the_hole": 0.36, "range_of_the_like_atoms'_initial-state_shifts_from_this_one_eV": [-0.07, 0.14], "correction_for_the_hole's_images_already_included_eV": -0.07}}, {"line": "C 1s", "atom": "C6", "which_is": "C in C12H27HfO3, bonded to O and 3 C", "atoms_like_it_with_itself": 3, "bond_lengths_ang": {"O": [1.42], "C": [1.52, 1.53, 1.53]}, "height_over_the_clean_face's_outermost_heavy_atom_ang": 3.4, "binding_energy_eV": {"r²SCAN": 286.31, "RPBE": 286.34, "PBEsol": 286.36}, "shifts": [{"from": "free Hf(OtBu)4's C bonded to O and 3 C", "eV": {"r²SCAN": -0.35, "RPBE": -0.42, "PBEsol": -0.33}, "initial-state_part_in_r²SCAN_eV": 0.93, "final-state_part_in_r²SCAN_eV": -1.28}], "in_r²SCAN": {"bader_charge_without_and_with_the_hole_e": [0.58, -0.5], "species'_gain_of_bader_electrons_with_the_hole": 0.31, "range_of_the_like_atoms'_initial-state_shifts_from_this_one_eV": [-0.11, 0.18], "correction_for_the_hole's_images_already_included_eV": -0.13}}, {"line": "C 1s", "atom": "C7", "which_is": "C in C12H27HfO3, bonded to 3 H and C", "atoms_like_it_with_itself": 9, "bond_lengths_ang": {"H": [1.09, 1.09, 1.09], "C": [1.53]}, "height_over_the_clean_face's_outermost_heavy_atom_ang": 3.6, "binding_energy_eV": {"r²SCAN": 284.59, "RPBE": 284.69, "PBEsol": 284.59}, "shifts": [{"from": "free Hf(OtBu)4's C bonded to 3 H and C", "eV": {"r²SCAN": -0.35, "RPBE": -0.4, "PBEsol": -0.32}, "initial-state_part_in_r²SCAN_eV": 0.9, "final-state_part_in_r²SCAN_eV": -1.25}], "in_r²SCAN": {"bader_charge_without_and_with_the_hole_e": [0.06, -1.1], "species'_gain_of_bader_electrons_with_the_hole": 0.28, "range_of_the_like_atoms'_initial-state_shifts_from_this_one_eV": [-0.34, 0.21], "correction_for_the_hole's_images_already_included_eV": -0.16}}, {"line": "Mo 3d5/2", "atom": "Mo8", "which_is": "surface Mo bonded to O and 10 Mo, and to O of the species", "atoms_like_it_with_itself": 1, "bond_lengths_ang": {"O": [2.19], "Mo": "2.57 to 3.26", "species O": [2.09]}, "height_over_the_clean_face's_outermost_heavy_atom_ang": -1.0, "binding_energy_eV": {"r²SCAN": 228.28, "RPBE": 228.22, "PBEsol": 228.22}, "shifts": [{"from": "the substrate's own line", "eV": {"r²SCAN": 0.38, "RPBE": 0.32, "PBEsol": 0.33}, "initial-state_part_in_r²SCAN_eV": 0.56, "final-state_part_in_r²SCAN_eV": -0.18}], "in_r²SCAN": {"bader_charge_without_and_with_the_hole_e": [0.62, 0.19], "correction_for_the_hole's_images_already_included_eV": 0.0}}, {"line": "O 1s", "atom": "O9", "which_is": "surface O bonded to 3 Mo, and to Hf of the species", "atoms_like_it_with_itself": 2, "bond_lengths_ang": {"Mo": [2.07, 2.12, 2.19], "species Hf": [2.35]}, "height_over_the_clean_face's_outermost_heavy_atom_ang": 0.2, "binding_energy_eV": {"r²SCAN": 530.42, "RPBE": 530.45, "PBEsol": 530.69}, "in_r²SCAN": {"bader_charge_without_and_with_the_hole_e": [-1.2, -0.81], "range_of_the_like_atoms'_initial-state_shifts_from_this_one_eV": [0.0, 0.07], "correction_for_the_hole's_images_already_included_eV": 0.0}}, {"line": "Mo 3d5/2", "atom": "Mo10", "which_is": "surface Mo bonded to 2 O and 10 Mo, and to O of the species", "atoms_like_it_with_itself": 1, "bond_lengths_ang": {"O": [2.06, 2.09], "Mo": "2.57 to 3.25", "species O": [2.13]}, "height_over_the_clean_face's_outermost_heavy_atom_ang": -1.0, "binding_energy_eV": {"r²SCAN": 228.47, "RPBE": 228.41, "PBEsol": 228.41}, "shifts": [{"from": "the substrate's own line", "eV": {"r²SCAN": 0.57, "RPBE": 0.52, "PBEsol": 0.52}, "initial-state_part_in_r²SCAN_eV": 0.66, "final-state_part_in_r²SCAN_eV": -0.09}], "in_r²SCAN": {"bader_charge_without_and_with_the_hole_e": [0.89, 0.42], "correction_for_the_hole's_images_already_included_eV": 0.0}}], "agreement_of_the_functionals": {"shifts_whose_sign_they_agree_on": 8, "shifts_whose_sign_they_disagree_on": 0, "other_shifts_within_0.1_eV_of_zero_in_one_or_more": 1, "their_mean_span": "0.10 eV, or 24% of the shifts' mean size"}, "clean_face's_top_atoms'_binding_energies_in_r²SCAN_eV": ["O bonded to 3 Mo, 0.0 Å deep: 530.12", "Mo bonded to 2 O and 10 Mo, 1.1 Å deep: 228.29", "Mo bonded to O and 10 Mo, 1.2 Å deep: 228.05", "Mo bonded to 14 Mo, 3.4 Å deep: 228.01"], "structure": {"about": "In Å, with z along the outward normal. The atoms with lines are numbered, and the rest of the species and the slab's nearest atoms follow.", "cell_ang": [[13.704, 0.0, 0.0], [-5.41, 13.261, 0.0], [0.0, 0.0, 24.0]], "atoms": ["Hf1 0.00 0.00 0.00", "O2 -0.06 3.89 -1.21", "C3 -0.49 4.32 0.14", "O4 1.44 0.64 1.09", "C5 -0.63 3.04 0.93", "C6 -2.96 -0.11 1.50", "C7 3.68 0.02 1.67", "Mo8 -0.97 2.99 -2.86", "O9 -1.18 1.15 -1.68", "Mo10 0.71 4.94 -2.90", "C 0.65 -2.20 2.40", "C 0.55 -2.90 1.04", "C -0.65 -3.85 1.05", "C 1.85 -3.63 0.74", "O 0.35 -1.92 -0.01", "H 0.75 -2.95 3.19", "H 1.51 -1.54 2.43", "H -0.24 -1.61 2.60", "H -0.52 -4.60 1.83", "H -0.75 -4.35 0.09", "H -1.56 -3.29 1.25", "H 2.67 -2.92 0.66", "H 1.77 -4.20 -0.19", "H 2.08 -4.34 1.54", "C 0.59 5.21 0.73", "C -1.84 5.03 0.13", "H 0.31 2.51 0.97", "H -0.92 3.26 1.96", "H -1.41 2.42 0.50", "H 0.34 5.42 1.77", "H 1.56 4.71 0.70", "H 0.68 6.15 0.19", "H -1.80 6.02 -0.32", "H -2.60 4.41 -0.36", "H -2.16 5.15 1.17", "C -3.61 1.27 1.60", "C -2.93 -0.79 2.87", "C -3.72 -0.96 0.49", "O -1.62 0.03 1.05", "H -4.64 1.17 1.94", "H -3.07 1.89 2.32", "H -3.61 1.77 0.63", "H -2.32 -0.21 3.56", "H -2.52 -1.79 2.79", "H -3.95 -0.86 3.27", "H -4.75 -1.15 0.81", "H -3.76 -0.43 -0.47", "H -3.22 -1.92 0.33", "C 2.70 1.17 1.50", "C 3.21 2.11 0.40", "C 2.49 1.92 2.81", "H 4.68 0.41 1.89", "H 3.39 -0.63 2.50", "H 3.74 -0.57 0.75", "H 4.13 2.61 0.71", "H 2.46 2.86 0.15", "H 3.43 1.52 -0.49", "H 3.45 2.29 3.19", "H 2.05 1.26 3.55", "H 1.83 2.78 2.67", "O 2.41 5.44 -1.86", "Mo -0.35 -0.12 -3.09", "O -0.17 6.54 -1.90", "Mo -2.83 0.88 -2.97", "O 1.22 0.26 -1.80", "O -5.19 8.46 -1.90", "O -2.68 7.49 -1.92", "O -3.73 2.34 -1.85", "O -2.30 -3.76 -1.89", "Mo -3.40 3.96 -3.08", "O 3.83 -0.71 -1.88", "Mo 4.14 0.92 -3.06", "Mo 3.25 3.96 -3.01", "Mo -1.79 6.04 -3.04", "Mo 1.12 3.44 -5.21", "Mo -4.48 -1.12 -3.06", "Mo -1.36 4.45 -5.23", "Mo 0.42 6.51 -5.23", "Mo 1.66 1.91 -3.09", "Mo -0.66 1.39 -5.20", "O -4.82 -2.74 -1.89", "Mo 2.69 7.02 -3.06", "Mo -2.35 9.10 -3.08", "Mo 0.20 8.07 -3.11"]}, "run_times": ["the ground state of a slab in VASP, in PBEsol and then RPBE and then r²SCAN (174 atoms): 7,664 s on 32 vCPUs (AMD EPYC).", "a core hole of a slab in VASP, in PBEsol and then RPBE and then r²SCAN, 10 runs (174 atoms): 6,008 to 12,331 s each on 32 vCPUs (AMD EPYC, Intel Xeon)."]}